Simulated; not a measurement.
{"formula": "Ca3Au3Al", "space_group": "C2/m", "property": "plasma frequency and Fermi velocity", "method": {"name": "r²SCAN", "program": "The DFT code and BoltzTraP2 26.3.1", "known_error": "In our tests on 28 metals, its plasma frequencies missed the measured ones by 13% in the median and were mostly too high, most of all in the magnets Fe and FeSn, at 1.7 and 2.6 times the measured."}, "notes": ["BoltzTraP2 interpolated the bands from 11616 irreducible k-points. The sums over the Fermi surface are at 300 K, without spin–orbit coupling. The plasma frequency is Drude's, unscreened. All electrons are taken to have one mean free path λ, which isn't calculated. Correlations that make electrons heavier are left out."], "caution": "The crystal's structure or ground state is in some doubt; see the notes after the results.", "structure": {"cell": {"a": 11.24, "b": 4.305, "c": 14.884, "beta": 110.74}, "sites": [["Ca", "4i", 0.0182, 0, 0.3823], ["Ca", "4i", 0.1049, 0, 0.9213], ["Ca", "4i", 0.2435, 0, 0.2304], ["Au", "4i", 0.3628, 0, 0.4534], ["Au", "4i", 0.3831, 0, 0.9219], ["Au", "4i", 0.4609, 0, 0.7575], ["Al", "4i", 0.2633, 0, 0.5917]], "relaxed_in": "r²SCAN", "starting_structure": "a calculated one from the Alexandria database"}, "values": {"plasma_frequency_eV": 3.42, "rms_fermi_velocity_1e5_m_per_s": 4.46, "resistivity_times_mean_free_path_1e-16_ohm_m2": 20.6, "lowest_plasma_frequency_eV": 2.35, "highest_plasma_frequency_eV": 4.12, "resistivity_times_mean_free_path_along_best_axis_1e-16_ohm_m2": 14.1, "resistivity_times_mean_free_path_along_worst_axis_1e-16_ohm_m2": 38.5}, "ground_state": {"method": "r²SCAN", "program": "dft", "energy_above_hull_meV_per_atom": 37, "magnetic_order": "none"}, "notes_on_the_results": {"notes": ["The plasma frequency is 4.12 eV along b, 3.53 at 11° from the normal to the ab plane and 2.35 at 11° from a, with a root mean square of 3.42. On their own k-mesh, these sums have 0.54 states per eV and atom at the Fermi level.", "The resistivity times λ is 14.1 × 10⁻¹⁶ Ω m² along b, 20.4 at 7° from the normal to the ab plane and 38.5 at 7° from a, with a harmonic mean of 20.6.", "The remaining notes are on the crystal's structure and ground state.", "Another structure of this formula, one built by analogy with a form of Ca₃Au₃In, in space group Pnma, lies 7 meV per atom below the crystal."]}, "run_times": {"this_property": ["r²SCAN single point with band energies, 28 runs (14 atoms, 144 k-points): from 18 s (bands at 82 k-points) to 93 s (bands at 789 k-points) on 16 vCPUs, summing to 22 min.", "BoltzTraP2, band interpolation and Boltzmann transport, 4 runs (14 atoms, 9 bands): from 4 s (82 irreducible k-points) to 9 s (1,256 irreducible k-points) on 4 vCPUs (AMD EPYC), summing to 25 s.", "BoltzTraP2, band interpolation and Boltzmann transport, 2 runs (14 atoms, 9 bands): 34 s (3,946 irreducible k-points) and 5.3 min (11,616 irreducible k-points) on 32 vCPUs (Intel Xeon).", "Together these used 9.0 vCPU-hours."]}}